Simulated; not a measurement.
{"formula": "LaYTi2O6", "space_group": "Pmc2_1", "property": "refractive index and optical absorption", "method": {"name": "r²SCAN+U by independent particles, moved to HSE06's gap, without excitons, local fields, phonons or spin–orbit coupling", "program": "dft", "known_error": "We have no test on magnets, and in our tests on 54 other crystals with direct gaps over 1.2 eV, it missed the refractive index measured below the gap by 3% on average."}, "notes": ["In a magnet one shift for all transitions is crude, and those within an ion's own shell, which colour many such crystals, are missing. r²SCAN+U misplaces the f levels of La, so the transitions from or to them are unreliable.", "HSE06 can hold up moments and open a false gap in a compound that is really a metal, as many with one d electron or a mixed valence are.", "The onsets share the error of HSE06's gap. In our tests on seven magnetic oxides of Ti or V, HSE06's gap was 0.9 to 2.2 eV wider than the measured one.", "The remaining notes are on the crystal's structure and ground state.", "r²SCAN+U can choose the wrong magnetic order, or give one to a crystal that really has none.", "A U can give moments to a compound with one d electron that really has none, as it does the metal SrVO₃, and VO₂, whose ions really pair."], "structure": {"cell": {"a": 7.805, "b": 5.46, "c": 5.706}, "sites": [["La", "2a", 0, 0.2354, 0], ["Y", "2b", 0.5, 0.2672, 0.1335], ["Ti", "4c", 0.2578, 0.2468, 0.5612], ["O", "2a", 0, 0.3364, 0.5762], ["O", "2b", 0.5, 0.1271, 0.5197], ["O", "4c", 0.2109, 0.055, 0.2524], ["O", "4c", 0.3115, 0.4508, 0.8683]], "relaxed_in": "r²SCAN+U (U = 1.4 eV on Ti)", "starting_structure": "a calculated one from the Materials Project"}, "values": {"refractive_index_at_long_wavelengths": 2.26, "electronic_permittivity": 5.1, "refractive_index_at_589_nm": 2.51, "refractive_index_at_589_nm_by_polarisation": {"along a": 2.34, "along b": 2.57, "along c": 2.62}, "birefringence_at_long_wavelengths": 0.091, "birefringence_at_589_nm": 0.278, "abbe_number": null, "onset_of_direct_absorption_at_1_per_μm_eV": 2.3, "onset_above_band_gap_eV": 0.14, "onset_of_direct_absorption_at_10_per_μm_eV": 2.51, "direct_absorption_at_589_nm_per_μm": 0, "efficiency_of_an_ideal_solar_cell_0.5_μm_thick_by_direct_absorption_percent": 15.4}, "ground_state": {"method": "r²SCAN+U", "program": "dft", "energy_above_hull_meV_per_atom": 12, "magnetic_order": "antiferromagnetic"}, "notes_on_the_results": {"notes": ["Every transition is moved up by 0.92 eV, which makes the least direct gap 2.19 eV, as in HSE06. The band gap in HSE06 is 2.16 eV, and without phonons nothing is absorbed between the two.", "The transition across r²SCAN+U's least direct gap is forbidden or nearly so: its Kane energy 2|p|²/m is under 0.01 eV. No transition at that point up to 3.0 eV higher has a mean Kane energy of 1 eV.", "Some polarisation reaches 1 per μm at 2.29 eV, and at 2.44 eV all of them do, a spread of 0.15 eV. By axis, it is first reached at 2.44 eV along a, 2.29 eV along b and 2.29 eV along c.", "Up to 9 eV, the mean ε₂, smoothed, has peaks of 4.6 at 2.7 eV and 1.3 at 4.1 eV.", "The mean index rises by 0.7040 from 656 to 486 nm, for an Abbe number of 2.2, which doesn't count, since the crystal absorbs at or near those wavelengths.", "Sunlight (AM1.5G) offers 11.3 mA/cm² above the band gap of 2.16 eV, of which a film 500 nm thick on a mirror, with no reflection at its front, absorbs 9.0. With only the radiative loss of a perfect absorber with that gap, a film's efficiency would be 15.4%."]}, "run_times": {"this_property": ["HSE06 single point with band energies (40 atoms, 18 k-points, bands at 7 k-points, spin-polarised): 1.8 min on 32 vCPUs (AMD EPYC).", "r²SCAN+U single point with independent-particle optics, 2 runs (40 atoms, 80 k-points, spin-polarised): 2.2 min (1 k-point for the optics, 158 empty bands) and 45 min (217 empty bands) on 16 vCPUs (AMD EPYC).", "Together these used 14 vCPU-hours."]}}